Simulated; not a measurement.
{"series": "Os adatoms on metals' bcc (110) faces", "what_changes": "the substrate's metal", "about": "These values are gathered from the members' own records, and the series may have further members that aren't given here. A pair of members is compared in the methods that have both. The methods disagree on it if two put it in opposite orders, each by more than any stated margin, and it's otherwise too close to tell if one is within that margin. Signs are counted likewise. A percentage is null where the mean size is within the margin. Agreement between methods doesn't show that they're right.", "quantities": [{"quantity": "barrier for hopping, in the easiest direction, in eV", "methods_and_checks": ["Plane-wave PAW in the DFT code. Sites and paths were searched on a learned potential that was corrected to each member's first method, and were converged in every semilocal one, while any hybrid's values are single points. A barrier for hopping is the highest saddle on the lowest route that was found from the adatom's lowest site to a copy of it, less that site's energy. On flat faces, mostly of metals, r²SCAN+rVV10's barriers have a median error of 26% against 87 measurements, which misses our mark of 20%."], "members": [{"member": "V(110)", "note": "Its own record lists a doubt.", "PBEsol": 0.465, "r²SCAN+rVV10": 0.467, "RPBE": 0.466}, {"member": "Fe(110)", "RPBE": 0.384, "r²SCAN+rVV10": 0.406}, {"member": "Nb(110)", "r²SCAN+rVV10": 0.613, "PBEsol": 0.64, "RPBE": 0.595}, {"member": "Mo(110)", "r²SCAN+rVV10": 0.848, "PBEsol": 0.87, "RPBE": 0.798}, {"member": "Ta(110)", "r²SCAN+rVV10": 0.857, "PBEsol": 0.849, "RPBE": 0.823}, {"member": "W(110)", "r²SCAN+rVV10": 1.047, "PBEsol": 1.038, "RPBE": 0.969}], "agreement": {"margin": 0.02, "RPBE against r²SCAN+rVV10": {"on_each_member's_sign": {"agree": 6, "disagree": 0}, "on_each_pair's_order": {"agree": 14, "disagree": 0, "too_close_to_tell": 1}, "mean_difference": -0.0338, "mean_absolute_difference_as_percent_of_the_mean_size": 4.8, "mean_absolute_difference_in_changes_between_members_as_percent_of_their_mean_size": 10.7}, "PBEsol against r²SCAN+rVV10": {"on_each_member's_sign": {"agree": 5, "disagree": 0}, "on_each_pair's_order": {"agree": 9, "disagree": 0, "too_close_to_tell": 1}, "mean_difference": 0.006, "mean_absolute_difference_as_percent_of_the_mean_size": 1.8, "mean_absolute_difference_in_changes_between_members_as_percent_of_their_mean_size": 7.3}}}, {"quantity": "adsorption energy, in eV", "methods_and_checks": ["Plane-wave PAW in the DFT code. Sites and paths were searched on a learned potential that was corrected to each member's first method, and were converged in every semilocal one, while any hybrid's values are single points. An adsorption energy is from the clean slab and the free atom, and is negative where the atom binds. Against 26 measured adsorption energies of metal atoms, nearly all on metals, r²SCAN+rVV10's median error is 26% (0.53 eV; always guessing the measured median gives 15%), and it binds too strongly in 21. That misses our mark of 10%."], "members": [{"member": "V(110)", "note": "Its own record lists a doubt.", "PBEsol": -8.842, "r²SCAN+rVV10": -7.857, "RPBE": -7.429}, {"member": "Fe(110)", "RPBE": -5.648, "r²SCAN+rVV10": -6.264}, {"member": "Nb(110)", "r²SCAN+rVV10": -7.543, "PBEsol": -8.261, "RPBE": -6.904}, {"member": "Mo(110)", "r²SCAN+rVV10": -7.424, "PBEsol": -8.272, "RPBE": -6.781}, {"member": "Ta(110)", "r²SCAN+rVV10": -8.317, "PBEsol": -8.975, "RPBE": -7.596}, {"member": "W(110)", "r²SCAN+rVV10": -7.951, "PBEsol": -8.724, "RPBE": -7.261}], "agreement": {"margin": 0.02, "all methods": {"on_each_member's_sign": {"agree": 6, "disagree": 0}, "on_each_pair's_order": {"agree": 13, "disagree": 1, "too_close_to_tell": 1}}, "RPBE against r²SCAN+rVV10": {"on_each_member's_sign": {"agree": 6, "disagree": 0}, "on_each_pair's_order": {"agree": 14, "disagree": 1}, "mean_difference": 0.623, "mean_absolute_difference_as_percent_of_the_mean_size": 8.2, "mean_absolute_difference_in_changes_between_members_as_percent_of_their_mean_size": 13.9}, "PBEsol against r²SCAN+rVV10": {"on_each_member's_sign": {"agree": 5, "disagree": 0}, "on_each_pair's_order": {"agree": 8, "disagree": 1, "too_close_to_tell": 1}, "mean_difference": -0.796, "mean_absolute_difference_as_percent_of_the_mean_size": 10.2, "mean_absolute_difference_in_changes_between_members_as_percent_of_their_mean_size": 35.7}}}]}